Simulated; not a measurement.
{"formula": "ZnICl", "space_group": "Cmmm", "property": "refractive index and optical absorption", "method": {"name": "r²SCAN+rVV10 by independent particles, moved to HSE06's gap, without excitons, local fields, phonons or spin–orbit coupling", "program": "dft", "known_error": "In our tests on 54 crystals with direct gaps over 1.2 eV, it missed the refractive index measured below the gap by 3% on average, while Abbe numbers were about a quarter too high, and absorption near the edge was often only half the measured."}, "notes": ["Local fields would lower the index and the absorption most for light polarised perpendicular to its chains. If p, d or f levels of I form a band edge, spin–orbit coupling mixes them, which can brighten a weak or forbidden transition, though not one that parity forbids, and can shrink the spread between polarisations.", "The onsets rest on HSE06's gap, which is too narrow in such halides, and leave out excitons, which lower a real edge and so take back part of that error. In our tests on five, that gap lay from 1.5 eV under the measured edge of absorption to 0.3 above it.", "The remaining notes are on the crystal's structure and ground state.", "The gap of a halide in r²SCAN+rVV10 is typically 25 to 35% too narrow, by our tests.", "With spin–orbit coupling a gap in r²SCAN+rVV10 is usually too narrow, so it needn't be nearer the real one than the gap without."], "caution": "Some of these results are doubtful; see the notes after them.", "structure": {"cell": {"a": 8.646, "b": 10.657, "c": 4.073}, "sites": [["Zn", "4i", 0, 0.1466, 0], ["I", "4j", 0, 0.2961, 0.5], ["Cl", "4g", 0.196, 0, 0]], "relaxed_in": "r²SCAN+rVV10", "starting_structure": "a calculated one from the Alexandria database"}, "values": {"refractive_index_at_long_wavelengths": 1.91, "electronic_permittivity": 3.65, "refractive_index_at_589_nm": 1.96, "refractive_index_at_589_nm_by_polarisation": {"along a": 1.83, "along b": 1.97, "along c": 2.07}, "birefringence_at_long_wavelengths": 0.206, "birefringence_at_589_nm": 0.241, "abbe_number": 26, "onset_of_direct_absorption_at_1_per_μm_eV": 4.52, "onset_above_band_gap_eV": 0.31, "onset_of_direct_absorption_at_10_per_μm_eV": 5.15, "direct_absorption_at_589_nm_per_μm": 0, "efficiency_of_an_ideal_solar_cell_0.5_μm_thick_by_direct_absorption_percent": 0.0}, "ground_state": {"method": "r²SCAN+rVV10", "program": "dft", "energy_above_hull_meV_per_atom": 20, "magnetic_order": "none"}, "notes_on_the_results": {"notes": ["Every transition is moved up by 0.70 eV, which makes the least direct gap 4.30 eV, as in HSE06. The band gap in HSE06 is 4.21 eV, and without phonons nothing is absorbed between the two.", "The transition across r²SCAN+rVV10's least direct gap, at Γ, is weak: its Kane energy 2|p|²/m is 0.96 eV, as a mean over polarisations (2.9 along a, 0.00 along b and 0.00 along c). The first transition at that point whose mean Kane energy is 1 eV or more lies 0.22 eV higher.", "Some polarisation reaches 1 per μm at 4.37 eV, and at 4.87 eV all of them do, a spread of 0.50 eV. By axis, it is first reached at 4.37 eV along a, 4.87 eV along b and 4.51 eV along c.", "Up to 11 eV, the mean ε₂, smoothed by 0.1 eV, has peaks of 4.1 at 6.6 eV and 6.2 at 8.1 eV.", "Spin–orbit coupling, which is left out, narrows the least direct gap by 0.23 eV, and may move the onsets by as much."]}, "run_times": {"this_property": ["HSE06 single point with band energies (6 atoms, 45 k-points, bands at 6 k-points): 12 s on 16 vCPUs (Intel Xeon).", "r²SCAN+rVV10 single point with independent-particle optics (6 atoms, 96 k-points, 70 bands, k·p interpolation between the k-points): 61 s on 4 vCPUs (Intel Xeon).", "r²SCAN+rVV10 single point with independent-particle optics (6 atoms, 96 k-points, 1 k-point for the optics, 17 empty bands): 23 s on 4 vCPUs (Intel Xeon).", "Together these used 8.8 vCPU-minutes."]}}